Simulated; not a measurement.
{"formula": "KEuSiS4", "space_group": "P2_1", "property": "Mössbauer parameters", "of": {"nucleus": "151Eu"}, "method": {"name": "r²SCAN", "program": "dft", "known_error": "In our tests its isomer shifts missed 26 measured ones by 1.3 mm/s on average, of a range of 14."}, "notes": ["The parameters are for atoms at rest. Velocities are for the γ ray of 21.54 keV. The coupling is eQVzz, for the ground level's tabulated quadrupole moment Q of +903 mb (Stone, IAEA, INDC(NDS)-0833, 2021).", "The isomer shift is against EuF₃, from the density at the nucleus by a straight line that is fitted to the measured shifts of 26 sites. It spreads the shifts of Eu(II) about half as widely again as they are measured. For Eu(III) it has held only in oxides and a fluoride. Beside Cl and Br, r²SCAN left that ion partly divalent, and its shift 4 mm/s too low. We haven't compared this nucleus's calculated couplings with measured ones.", "Spin–orbit coupling is left out, which can move the gradients at and beside Eu. In our tests it moved some heavy elements' by next to nothing, and Bi's in Bi₂Se₃ by over half.", "The gradients are those of the magnetic state, whose order, uneven filling of the orbitals or slight distortion can give a site a gradient or an asymmetry that the structure's symmetry forbids.", "The remaining notes are on the crystal's structure and ground state.", "r²SCAN puts Eu's filled 4f levels too high, which narrows the gap of a compound of divalent Eu or closes it, and its volume can be 5% too small. It also binds trivalent Eu too weakly, by about 0.6 eV for each Eu atom beyond its usual error, in our test against measurement.", "Beside the open 4f shell of trivalent Ce, Eu or Yb, the gap in r²SCAN usually opens at the 4f levels, and was 4 to 8 times too narrow in our tests on five oxides.", "r²SCAN can choose the wrong magnetic order, or give one to a crystal that really has none."], "caution": "The crystal's structure or ground state is in some doubt; see the notes after the results.", "values": {"sites": {"Eu": {"isomer_shift_mm_per_s": -3.4, "quadrupole_coupling_mm_per_s": null}}}, "structure": {"cell": {"a": 6.569, "b": 6.721, "c": 8.583, "beta": 107.27}, "sites": [["K", "2a", 0.2308, 0, 0.4341], ["Eu", "2a", 0.2665, 0.0304, 0.9449], ["Si", "2a", 0.2822, 0.482, 0.1807], ["S", "2a", 0.0856, 0.4328, 0.9378], ["S", "2a", 0.0894, 0.4787, 0.3373], ["S", "2a", 0.4833, 0.7539, 0.772], ["S", "2a", 0.4654, 0.7469, 0.2064]], "relaxed_in": "r²SCAN", "starting_structure": "a measured one from the Crystallography Open Database"}, "ground_state": {"method": "r²SCAN", "program": "dft", "energy_above_hull_meV_per_atom": 0, "magnetic_order": "ferromagnetic", "kind_of_order_is_decided_in_this_method": false}, "notes_on_the_results": {"notes": ["At Eu the calculation gives a quadrupole coupling eQVzz of −4.47 mm/s, from Vzz = −3.56 at 31° to its shortest bond (to S) and η = 0.90, with Vzz in 10²¹ V/m².", "No quadrupole coupling is given as a value, since the f shell isn't half full, and this calculation can't be relied on for which of its orbitals are filled.", "No hyperfine field is given, since in our tests at Eu and Gd its contact part was 3 to 8 times the whole measured field.", "The remaining notes are on the crystal's structure and ground state.", "Its Eu has a moment of about 6 μB, which marks it as trivalent, or nearly so. The real trivalent ion has no moment in its ground state, since its orbital moment, which is left out here, cancels its spin. r²SCAN also puts its one empty majority-spin 4f level at or just above the Fermi level, which closes any real gap or makes it far too narrow.", "The magnetic order is undecided, since the lowest states are too close to rank with confidence."]}, "run_times": {"this_property": ["r²SCAN single point with electric field gradients, 2 runs (14 atoms, spin-polarised): 96 s (240 k-points) and 3.2 min (528 k-points) on 16 vCPUs (AMD EPYC)."]}}